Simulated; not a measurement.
{"material": "amorphous Si₀.₉Al₀.₁O₁.₉₅ on monolayer WS₂", "family": "amorphous insulators on monolayer channels", "design": {"channel": "WS2", "host": "Si", "guest": "Al", "share": 0.1, "nitrogen": 0}, "what": "one periodic stack of amorphous Si₀.₉Al₀.₁O₁.₉₅ and monolayer WS₂, with two interfaces", "formula": "Al4W12H8O88S24Si39", "method": "A stack is periodic, with one perfect trigonal prismatic sheet of 12 formula units between the two faces of a film of the insulator. The film was melted and quenched alone by the learned potential PET-MAD, with every mass set to 25 u, and four hydrogens on each face, which extra anions balance (two H₂O in an oxide). Restraints kept it within 21 Å, the anions apart, and each hydrogen on an anion near its face. That potential, with D3's dispersion, laid the sheet on the film and set the stack's height. Then r²SCAN+rVV10 relaxed its atoms for up to about eight steps at Γ, and r²SCAN at one other k-point lined up the sheet and the film's middle by the potentials at their atoms. The insulator's edges are medians over 6 cells of the glass alone, which PET-MAD quenched and r²SCAN relaxed. They are from PBE0 with 1/ε∞ of exact exchange, in one snapshot of PET-MAD's zero-point and 300 K vibrations. The sheet is cut from the 2H crystal, as r²SCAN+rVV10 relaxes that. Its edges are the free sheet's in HSE06, each moved as spin–orbit coupling moves r²SCAN's. The code is our DFT code, but for the crystal, the spin–orbit shifts and the glass's ε∞, which are VASP's.", "check_against_measurements": {"summary": "This method failed its check, against 20 barriers for holes by photoemission on MoS₂ and WS₂ of one or more layers. A change of insulator was 1.31 eV off (root mean square), where 0.5 was allowed and predicting no change gives 1.28. The values were 1.0 eV off, and the worst, one each of TiO₂ and ZnO, 2.5 eV. Three changes of channel on silica were 0.95 eV off, against 0.57. Six conduction edges by internal photoemission were from 0.4 eV too low to 1.4 eV too high. These figures are from before hydrogen was tethered to the anions in the melt. The channel's gap, which the barrier for electrons subtracts, is unchecked, as are the density, the permittivity and the bonds.", "properties": {}}, "caveats": ["The barriers rest on the dipoles of the film's faces, which the potential and the assumed amount of hydrogen set, and the standard errors leave that out. The potential feels no long-range field, and nothing keeps a film unpolarised. So a stack's barriers are for the film's middle, between faces whose own can differ by 2 eV. An insulator that is grown on a sheet may meet it quite differently, and its screening of the sheet's gap isn't included.", "A stack has a gap if r²SCAN gives it over 0.3 eV at its one k-point. The others are averaged in, and the mean is unsound if they are the majority.", "By our own rule, a cell is partly crystallised if its cations' strongest Bragg peak is over half a perfect crystal's. Glassy ones have 0.15 to 0.4 of it, and some lie between.", "The hybrid's gaps of these glasses can miss those of real films by about 2 eV either way. Silica's is 9.9 eV against a measured 8.9 (Afanas'ev and Stesmans, 2000).", "The quick quench leaves defects in some films, such as molecules of water, or silicon with under four anions."], "against_photoemission": "This very pair wasn't compared. In the check's SiO₂ on monolayer WS₂, the barrier for holes is 0.97 eV above one group's measured value. In the check's SiO₂ on multilayer WS₂, the insulator's conduction edge over the channel's valence edge is 0.59 eV above one group's measured value, and the barrier for holes is 0.85 eV above one group's measured value. This design may miss by another amount.", "this_stack": {"electron_barrier_ev": 2.627, "hole_barrier_ev": 4.605, "r2scan_gap_at_one_k_point_ev": 2.488}, "mean_of_all_stacks": {"electron_barrier_ev": 2.832, "hole_barrier_ev": 4.398, "percent_with_a_gap": 87.5}, "partly_crystallised": false, "strongest_bragg_peak_of_the_cations": 0.205, "closest_pair_across_without_hydrogen": {"atoms": "S–O", "angstrom": 3.03}, "hydrogens_on_no_anion": 0, "oxygens_with_two_or_more_hydrogens": 0, "silicons_with_under_four_anions": 0, "quench_ps": 13.8, "structure_from_learned_potential": {"lattice_angstrom": [[10.97, 0.0, 0.0], [-5.485, 9.5, 0.0], [0.0, 0.0, 27.299]], "sites_fractional": [["W", 0.1776, 0.687, 0.0682], ["S", 0.8447, 0.3531, 0.0108], ["S", 0.8442, 0.3536, 0.1254], ["W", 0.3449, 0.0195, 0.0672], ["S", 0.0114, 0.6853, 0.0102], ["S", 0.0106, 0.6877, 0.1246], ["W", 0.1764, 0.187, 0.067], ["S", 0.8432, 0.8529, 0.0099], ["S", 0.8449, 0.853, 0.1246], ["W", 0.3447, 0.5201, 0.0683], ["S", 0.0096, 0.1869, 0.0107], ["S", 0.011, 0.1863, 0.125], ["W", 0.5111, 0.8532, 0.068], ["S", 0.1784, 0.5206, 0.0119], ["S", 0.1775, 0.5202, 0.1255], ["W", 0.5109, 0.3529, 0.0675], ["S", 0.1777, 0.0198, 0.0099], ["S", 0.1761, 0.0199, 0.1229], ["W", 0.6772, 0.6863, 0.0677], ["S", 0.344, 0.3541, 0.0105], ["S", 0.343, 0.3516, 0.1245], ["W", 0.8437, 0.0194, 0.0678], ["S", 0.5099, 0.6859, 0.0107], ["S", 0.5111, 0.6865, 0.1254], ["W", 0.6774, 0.1863, 0.068], ["S", 0.3443, 0.8525, 0.0108], ["S", 0.344, 0.8536, 0.1251], ["W", 0.8439, 0.5195, 0.0678], ["S", 0.5112, 0.1863, 0.0102], ["S", 0.5095, 0.1857, 0.1248], ["W", 0.0094, 0.8517, 0.0668], ["S", 0.6776, 0.5197, 0.0104], ["S", 0.6772, 0.5199, 0.125], ["W", 0.0103, 0.3528, 0.0683], ["S", 0.6772, 0.0199, 0.0106], ["S", 0.6777, 0.0199, 0.1253], ["O", 0.5306, 0.0845, 0.8385], ["Si", 0.9937, 0.9334, 0.4456], ["O", 0.0221, 0.5148, 0.6474], ["O", 0.7662, 0.124, 0.3992], ["Si", 0.5118, 0.9295, 0.7148], ["O", 0.7398, 0.7526, 0.8631], ["Si", 0.1533, 0.353, 0.885], ["Si", 0.4811, 0.0437, 0.5409], ["O", 0.1303, 0.8314, 0.3097], ["O", 0.3101, 0.48, 0.8761], ["Si", 0.3192, 0.9389, 0.6408], ["Si", 0.1421, 0.0687, 0.6098], ["Si", 0.7084, 0.6858, 0.4935], ["Si", 0.5682, 0.3596, 0.361], ["O", 0.3999, 0.2676, 0.4907], ["O", 0.6994, 0.6064, 0.5459], ["O", 0.6794, 0.9462, 0.5767], ["Si", 0.1097, 0.2027, 0.7055], ["Si", 0.6726, 0.79, 0.8166], ["O", 0.5997, 0.2313, 0.3714], ["Si", 0.0966, 0.792, 0.2515], ["Si", 0.1727, 0.7402, 0.8548], ["O", 0.2057, 0.589, 0.3065], ["O", 0.0769, 0.4973, 0.7395], ["O", 0.7705, 0.6133, 0.7288], ["Si", 0.023, 0.806, 0.3549], ["O", 0.0009, 0.8386, 0.7751], ["O", 0.0512, 0.2861, 0.4238], ["O", 0.9882, 0.6616, 0.3825], ["O", 0.0974, 0.6477, 0.2349], ["O", 0.922, 0.6768, 0.6226], ["O", 0.6172, 0.8967, 0.8316], ["Si", 0.515, 0.5112, 0.2838], ["Si", 0.05, 0.6491, 0.6139], ["Si", 0.8221, 0.7736, 0.2741], ["O", 0.5948, 0.5491, 0.4623], ["O", 0.6756, 0.6269, 0.271], ["Si", 0.6414, 0.0472, 0.8114], ["O", 0.9199, 0.8583, 0.6874], ["O", 0.6459, 0.4861, 0.6411], ["O", 0.0783, 0.9152, 0.3996], ["Si", 0.7336, 0.2512, 0.4053], ["O", 0.9974, 0.1327, 0.7504], ["O", 0.1478, 0.2137, 0.9048], ["O", 0.209, 0.4883, 0.5725], ["Al", 0.0614, 0.9225, 0.832], ["O", 0.2341, 0.7218, 0.9075], ["O", 0.7225, 0.5009, 0.3648], ["O", 0.7235, 0.7452, 0.6219], ["O", 0.0751, 0.6245, 0.5576], ["O", 0.2776, 0.5488, 0.6663], ["O", 0.5443, 0.3503, 0.7244], ["O", 0.9173, 0.0121, 0.4217], ["O", 0.0521, 0.3892, 0.9163], ["O", 0.607, 0.9337, 0.6682], ["O", 0.2655, 0.2531, 0.727], ["Si", 0.6244, 0.5056, 0.6995], ["Si", 0.0593, 0.5255, 0.2761], ["Si", 0.9569, 0.1411, 0.8064], ["Si", 0.3408, 0.5668, 0.6091], ["O", 0.7839, 0.0873, 0.4983], ["Si", 0.1103, 0.4719, 0.6827], ["O", 0.621, 0.1883, 0.5488], ["O", 0.8698, 0.784, 0.4711], ["O", 0.5098, 0.3713, 0.3075], ["O", 0.0143, 0.3617, 0.2643], ["O", 0.4155, 0.3421, 0.8078], ["O", 0.9413, 0.7691, 0.2391], ["Al", 0.7758, 0.2404, 0.5136], ["O", 0.0644, 0.3106, 0.6836], ["Si", 0.0571, 0.2568, 0.2935], ["Si", 0.1841, 0.4375, 0.4395], ["Si", 0.2833, 0.5179, 0.3353], ["O", 0.0524, 0.7777, 0.8649], ["O", 0.6135, 0.0462, 0.7533], ["O", 0.2084, 0.1697, 0.5629], ["Si", 0.265, 0.1297, 0.5133], ["Si", 0.4011, 0.2626, 0.7564], ["Si", 0.9247, 0.1481, 0.3962], ["O", 0.7922, 0.8951, 0.2547], ["O", 0.2085, 0.3533, 0.3191], ["O", 0.5347, 0.6406, 0.8013], ["O", 0.7631, 0.8352, 0.7665], ["O", 0.0607, 0.1527, 0.2513], ["O", 0.452, 0.9715, 0.6007], ["Al", 0.4003, 0.4818, 0.8244], ["O", 0.6491, 0.795, 0.498], ["O", 0.8847, 0.7992, 0.3298], ["Si", 0.1377, 0.4834, 0.791], ["O", 0.447, 0.5792, 0.3208], ["O", 0.2429, 0.0505, 0.8478], ["O", 0.2707, 0.0495, 0.6304], ["O", 0.4339, 0.7772, 0.7382], ["O", 0.7218, 0.2885, 0.4604], ["O", 0.0924, 0.1197, 0.6561], ["O", 0.1398, 0.5145, 0.4805], ["Al", 0.4407, 0.6277, 0.7408], ["O", 0.8136, 0.1475, 0.8166], ["O", 0.5059, 0.931, 0.5101], ["O", 0.4589, 0.5237, 0.5973], ["O", 0.5214, 0.5704, 0.7025], ["O", 0.9226, 0.5198, 0.3017], ["O", 0.0774, 0.3211, 0.8235], ["Si", 0.6612, 0.9404, 0.5164], ["Si", 0.364, 0.0307, 0.8206], ["O", 0.3949, 0.9629, 0.6924], ["O", 0.3119, 0.4244, 0.463], ["Si", 0.8899, 0.8044, 0.6315], ["O", 0.2213, 0.9296, 0.2249], ["O", 0.2957, 0.8584, 0.819], ["Si", 0.8758, 0.5152, 0.3584], ["O", 0.4552, 0.3551, 0.3999], ["O", 0.3817, 0.1093, 0.7681], ["O", 0.9351, 0.3535, 0.5412], ["Si", 0.086, 0.4894, 0.537], ["O", 0.1233, 0.5846, 0.829], ["O", 0.1943, 0.7816, 0.6347], ["O", 0.9993, 0.9258, 0.5944], ["O", 0.4202, 0.4658, 0.2342], ["O", 0.2912, 0.5029, 0.7772], ["O", 0.123, 0.0357, 0.4818], ["O", 0.332, 0.0304, 0.5284], ["O", 0.8776, 0.3837, 0.3825], ["O", 0.4274, 0.7353, 0.6037], ["Si", 0.4455, 0.4033, 0.455], ["Si", 0.5523, 0.8909, 0.6134], ["Si", 0.867, 0.7836, 0.7405], ["O", 0.2553, 0.5361, 0.3919], ["Si", 0.6287, 0.5847, 0.6], ["O", 0.9552, 0.1601, 0.3371], ["O", 0.9773, 0.0301, 0.8379], ["H", 0.876, 0.9868, 0.2513], ["H", 0.2078, 0.9494, 0.1916], ["H", 0.1343, 0.1294, 0.2538], ["H", 0.4572, 0.4455, 0.2054], ["H", 0.0796, 0.4879, 0.918], ["H", 0.1939, 0.1703, 0.8869], ["H", 0.3112, 0.7035, 0.9056], ["H", 0.7907, 0.8266, 0.8865]]}, "structure_after_r2scan": {"lattice_angstrom": [[10.97, 0.0, 0.0], [-5.485, 9.5, 0.0], [0.0, 0.0, 27.299]], "sites_fractional": [["W", 0.2059, 0.7326, 0.0677], ["S", 0.8724, 0.3986, 0.0104], ["S", 0.8718, 0.3989, 0.1255], ["W", 0.3727, 0.0653, 0.0672], ["S", 0.0389, 0.7313, 0.0098], ["S", 0.0385, 0.732, 0.1246], ["W", 0.2046, 0.2319, 0.0673], ["S", 0.8716, 0.8988, 0.0098], ["S", 0.8723, 0.8978, 0.125], ["W", 0.3727, 0.5659, 0.0676], ["S", 0.0374, 0.2315, 0.0109], ["S", 0.0388, 0.2318, 0.1255], ["W", 0.539, 0.8987, 0.0676], ["S", 0.2055, 0.5655, 0.0109], ["S", 0.2063, 0.566, 0.1254], ["W", 0.5392, 0.3985, 0.067], ["S", 0.2055, 0.0655, 0.0097], ["S", 0.2051, 0.0654, 0.124], ["W", 0.7054, 0.7318, 0.0674], ["S", 0.3716, 0.3987, 0.0098], ["S", 0.3725, 0.3983, 0.1241], ["W", 0.8719, 0.065, 0.068], ["S", 0.5388, 0.7322, 0.0099], ["S", 0.5393, 0.732, 0.1252], ["W", 0.7056, 0.232, 0.0678], ["S", 0.3726, 0.8985, 0.01], ["S", 0.3728, 0.8991, 0.125], ["W", 0.8719, 0.5652, 0.0676], ["S", 0.5395, 0.2317, 0.0098], ["S", 0.5385, 0.2321, 0.1249], ["W", 0.0382, 0.898, 0.067], ["S", 0.706, 0.5655, 0.0098], ["S", 0.7049, 0.565, 0.125], ["W", 0.0386, 0.3985, 0.0682], ["S", 0.7058, 0.0654, 0.0103], ["S", 0.7053, 0.0652, 0.1254], ["O", 0.5244, 0.0739, 0.8381], ["Si", 0.9864, 0.9196, 0.4452], ["O", 0.0162, 0.5045, 0.6486], ["O", 0.7579, 0.1098, 0.3997], ["Si", 0.5049, 0.9185, 0.7143], ["O", 0.7252, 0.7327, 0.8597], ["Si", 0.1519, 0.3476, 0.8857], ["Si", 0.4734, 0.0302, 0.5402], ["O", 0.1221, 0.8182, 0.3094], ["O", 0.3071, 0.4728, 0.8739], ["Si", 0.3125, 0.9268, 0.6403], ["Si", 0.1334, 0.0563, 0.6091], ["Si", 0.7008, 0.6725, 0.4931], ["Si", 0.5611, 0.3458, 0.3607], ["O", 0.3934, 0.2537, 0.4907], ["O", 0.6916, 0.594, 0.5458], ["O", 0.6707, 0.9314, 0.5762], ["Si", 0.105, 0.1922, 0.705], ["Si", 0.66, 0.7751, 0.8139], ["O", 0.5921, 0.2174, 0.3716], ["Si", 0.0867, 0.7792, 0.2511], ["Si", 0.1691, 0.7318, 0.8535], ["O", 0.2003, 0.5789, 0.3072], ["O", 0.0617, 0.4784, 0.7405], ["O", 0.7638, 0.604, 0.7283], ["Si", 0.0159, 0.7919, 0.3547], ["O", 0.9945, 0.8299, 0.7743], ["O", 0.0401, 0.2721, 0.4257], ["O", 0.9815, 0.6474, 0.3824], ["O", 0.0923, 0.6371, 0.2349], ["O", 0.9165, 0.6669, 0.6231], ["O", 0.6073, 0.8829, 0.8306], ["Si", 0.5041, 0.5001, 0.2861], ["Si", 0.0434, 0.6375, 0.6145], ["Si", 0.8124, 0.7593, 0.2751], ["O", 0.5861, 0.5355, 0.4625], ["O", 0.6643, 0.6143, 0.2725], ["Si", 0.6342, 0.0347, 0.8112], ["O", 0.9126, 0.8487, 0.6868], ["O", 0.6415, 0.4749, 0.6406], ["O", 0.0717, 0.9013, 0.3996], ["Si", 0.7267, 0.2382, 0.405], ["O", 0.9951, 0.1281, 0.7507], ["O", 0.1443, 0.2073, 0.9051], ["O", 0.199, 0.4749, 0.5766], ["Al", 0.0561, 0.9125, 0.8313], ["O", 0.2344, 0.7212, 0.9063], ["O", 0.7157, 0.4865, 0.3645], ["O", 0.7156, 0.7332, 0.6217], ["O", 0.0656, 0.6095, 0.5583], ["O", 0.2737, 0.5401, 0.6703], ["O", 0.5403, 0.3401, 0.7239], ["O", 0.91, 0.9983, 0.4216], ["O", 0.0558, 0.3888, 0.9175], ["O", 0.6018, 0.9244, 0.668], ["O", 0.2619, 0.2428, 0.7252], ["Si", 0.6185, 0.4953, 0.6989], ["Si", 0.0552, 0.515, 0.276], ["Si", 0.9513, 0.1306, 0.807], ["Si", 0.3344, 0.5548, 0.6114], ["O", 0.7765, 0.0737, 0.4984], ["Si", 0.1013, 0.4592, 0.6841], ["O", 0.6134, 0.1742, 0.5482], ["O", 0.8621, 0.7705, 0.471], ["O", 0.5003, 0.3587, 0.3079], ["O", 0.0111, 0.3509, 0.2651], ["O", 0.4089, 0.3313, 0.8065], ["O", 0.929, 0.7511, 0.2399], ["Al", 0.7692, 0.2272, 0.5134], ["O", 0.0614, 0.3001, 0.6816], ["Si", 0.0529, 0.2461, 0.2947], ["Si", 0.1747, 0.4228, 0.4406], ["Si", 0.2756, 0.5075, 0.3373], ["O", 0.0469, 0.7669, 0.8632], ["O", 0.6059, 0.034, 0.7532], ["O", 0.2017, 0.1581, 0.5625], ["Si", 0.2574, 0.1163, 0.513], ["Si", 0.3965, 0.2521, 0.7554], ["Si", 0.9167, 0.1348, 0.3967], ["O", 0.7861, 0.8837, 0.2566], ["O", 0.2021, 0.3426, 0.3217], ["O", 0.5233, 0.629, 0.7966], ["O", 0.7566, 0.8272, 0.7652], ["O", 0.0569, 0.1397, 0.2537], ["O", 0.4442, 0.9581, 0.5999], ["Al", 0.3943, 0.4723, 0.8218], ["O", 0.6411, 0.7811, 0.498], ["O", 0.8761, 0.7838, 0.3307], ["Si", 0.1281, 0.4692, 0.7917], ["O", 0.4407, 0.568, 0.3252], ["O", 0.238, 0.0395, 0.8471], ["O", 0.2603, 0.034, 0.6293], ["O", 0.4252, 0.7653, 0.7368], ["O", 0.7179, 0.2777, 0.4603], ["O", 0.0856, 0.1067, 0.6559], ["O", 0.1346, 0.4992, 0.4833], ["Al", 0.4199, 0.6093, 0.7349], ["O", 0.8066, 0.1345, 0.8164], ["O", 0.4979, 0.9171, 0.5096], ["O", 0.4509, 0.5108, 0.5982], ["O", 0.5141, 0.5583, 0.7005], ["O", 0.9168, 0.5071, 0.3013], ["O", 0.0694, 0.3106, 0.8249], ["Si", 0.6533, 0.9266, 0.5159], ["Si", 0.3587, 0.0202, 0.8196], ["O", 0.3901, 0.9547, 0.6916], ["O", 0.3032, 0.408, 0.4625], ["Si", 0.8824, 0.7934, 0.6311], ["O", 0.2068, 0.9192, 0.2241], ["O", 0.2899, 0.8482, 0.8165], ["Si", 0.8694, 0.5015, 0.3577], ["O", 0.4488, 0.3406, 0.4], ["O", 0.3766, 0.0988, 0.7671], ["O", 0.9267, 0.3374, 0.5432], ["Si", 0.0774, 0.4737, 0.5392], ["O", 0.12, 0.5752, 0.8288], ["O", 0.1893, 0.7683, 0.6348], ["O", 0.9899, 0.9142, 0.5935], ["O", 0.4014, 0.4569, 0.2388], ["O", 0.2788, 0.4867, 0.775], ["O", 0.115, 0.0221, 0.4818], ["O", 0.324, 0.0167, 0.5283], ["O", 0.8705, 0.3696, 0.3818], ["O", 0.4203, 0.7228, 0.6058], ["Si", 0.4379, 0.3889, 0.4547], ["Si", 0.5456, 0.8796, 0.6135], ["Si", 0.8599, 0.7743, 0.74], ["O", 0.2421, 0.5242, 0.3936], ["Si", 0.6215, 0.5725, 0.5999], ["O", 0.9486, 0.1498, 0.338], ["O", 0.9731, 0.0199, 0.8377], ["H", 0.871, 0.9741, 0.2523], ["H", 0.1897, 0.946, 0.1925], ["H", 0.1343, 0.1219, 0.2548], ["H", 0.4296, 0.4369, 0.2079], ["H", 0.087, 0.4881, 0.9203], ["H", 0.1902, 0.1636, 0.8876], ["H", 0.3152, 0.7086, 0.9056], ["H", 0.7674, 0.7977, 0.8864]]}, "definitions": "The barrier for holes is the channel's valence edge less the insulator's, and that for electrons is the insulator's conduction edge less the channel's. By our own rule, the glass's valence edge passes over one filled level for every 20 anions, which in oxides usually puts it 0.2 to 0.7 eV under the highest, and with nitrogen can put it further. Its conduction edge passes over up to as many empty levels that are spread over fewer than ten atoms.", "run_times": ["r²SCAN and HSE06 on the channel in our DFT code, 2 runs (3 to 12 atoms): 22 to 28 s each on 16 vCPUs (AMD EPYC, Intel Xeon).", "melt, quench and vibrations of the glass with PET-MAD, 6 runs (118 atoms): 2,426 to 2,746 s each on 4 vCPUs (AMD EPYC).", "r²SCAN relaxation of the glass in our DFT code, 6 runs (118 atoms): 82 to 181 s each on 16 vCPUs (AMD EPYC, Intel Xeon).", "levels of the glass in our DFT code, once with HSE06 and twice with dielectric-dependent PBE0, 6 runs (118 atoms): 219 to 574 s each on 16 vCPUs (AMD EPYC, Intel Xeon).", "melt and quench of the film with PET-MAD, 16 runs (139 atoms): 1,039 to 2,662 s each on 4 vCPUs (AMD EPYC, Intel Xeon).", "relaxation of the sheet on the film with PET-MAD and D3, 16 runs (175 atoms): 372 to 1,192 s each on 4 vCPUs (AMD EPYC).", "r²SCAN+rVV10 relaxation of the stack in our DFT code, 16 runs (175 atoms): 63 to 124 s each on 16 vCPUs (AMD EPYC, Intel Xeon)."]}